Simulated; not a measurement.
{"material": "Si₀.₇₈₁₂₅Ge₀.₂₁₈₇₅/Si₀.₉₆₈₇₅Sn₀.₀₃₁₂₅ on Si₀.₇₅Ge₀.₂₅(001)", "family": "junctions of silicon, germanium and tin", "design": {"substrate": "Si0.75Ge0.25", "face": "001", "first": "Si0.78125Ge0.21875", "second": "Si0.96875Sn0.03125"}, "junction": "Si₀.₇₈₁₂₅Ge₀.₂₁₈₇₅/Si₀.₉₆₈₇₅Sn₀.₀₃₁₂₅ on Si₀.₇₅Ge₀.₂₅(001)", "substrate": "Si0.75Ge0.25", "face": "001", "method": "VASP. Each layer is strained to the substrate's lattice and relaxed in r²SCAN+rVV10. Its band edges are HSE06's, plus the shift that spin–orbit coupling gives the valence edge in r²SCAN. A superlattice of the two, relaxed in r²SCAN, lines them up. An alloy's conduction edge is the centre of its lowest unfolded valley. Its valence edge comes from the centre of its cell's three top levels, split again by the standard three-band formula, with its parents' calculated splitting under this strain and the cell's own strength of spin–orbit coupling.", "check_against_measurements": {"summary": "Against 19 measured junctions on (001), the barrier for holes missed by 0.10 eV on average, which passed narrowly. Most were measured by only one laboratory each, 17 have pure silicon as one side, and only three differ in tin, by up to 10%. The four barriers for electrons all join silicon to alloys with at most 35% germanium, so those in germanium-rich or tin alloys are unchecked, as are junctions of germanium with its tin alloys, the (110) face and the gaps.", "properties": {"barrier for holes": {"bar": "met", "least_change_taken_as_resolved": "0.2 eV"}, "barrier for electrons": {"bar": "missed, with only four measured junctions against the six needed, though those were 0.05 eV off on average", "least_change_taken_as_resolved": "0.2 eV"}}}, "limits": "The atoms are at rest and the interfaces abrupt. Each layer is taken as coherent and uniform, whether or not it could be grown so. This method's gaps are mostly too small, by up to about 0.3 eV in cubic III–V compounds, 0.5 in cubic II–VI ones and 0.9 in ZnO, so it can close a narrow gap that is really open. Against the centre of the top levels in cells of 256 atoms, in r²SCAN without spin–orbit coupling, an alloy's valence edge was mostly within 0.04 eV, but up to 0.12 too low in alloys of very unlike anions, whose highest, partly localised level lay up to 0.18 above it. The small cell also mixes the valleys, so the conduction edge can lie 0.3 eV above the cell's lowest level, and is then uncertain by about 0.1.", "definition": "A barrier is the step in energy that a carrier meets in passing from the first layer into the second, as the mean of the superlattice's two interfaces. For electrons it is the second layer's conduction edge less the first's, and for holes the first layer's valence edge less the second's.", "barriers_eV": {"HSE06": {"electrons": -0.111, "holes": 0.055}, "HSE06 with spin–orbit coupling": {"electrons": -0.111, "holes": 0.07}}, "alignment_as_calculated": "of type II, with electrons in the second layer and holes in the first, whose edges lie 0.91 eV apart, though its smaller barrier is near enough to zero for the method's error to change the type", "first_layer": {"material": "Si0.78125Ge0.21875", "cell": "one special quasirandom structure of 32 atoms", "unstrained_a_by_Vegards_law_A": 5.48, "mean_strain_in_plane_percent": 0.11, "strain_along_growth_axis_percent": -0.28, "mean_tensile_stress_in_plane_GPa": 0.4, "mean_bond_lengths_A": {"Ge–Ge": 2.433, "Si–Ge": 2.391, "Si–Si": 2.358}, "band_gap_eV": {"HSE06": 1.054, "HSE06 with spin–orbit coupling": 1.023}, "HSE06_valleys_above_conduction_edge_eV": {"Δ": [0.04, 0.05, 0.0], "X": [0.14, 0.15, 0.09], "L": [0.82, 0.82, 0.82, 0.83], "Γ": [2.09]}, "splitting_of_top_two_valence_bands_from_its_parents_under_this_strain_eV": 0.01, "small_cells_own_highest_level_above_the_valence_edge_eV": 0.001, "structure_before_relaxing": {"cell_A": [[7.758, 0.0, 0.0], [0.0, 7.758, 0.0], [0.0, 0.0, 10.949]], "symbols": ["Si", "Si", "Si", "Si", "Si", "Si", "Si", "Si", "Si", "Si", "Ge", "Si", "Si", "Si", "Ge", "Si", "Si", "Si", "Si", "Si", "Si", "Si", "Si", "Ge", "Ge", "Si", "Si", "Si", "Ge", "Ge", "Ge", "Si"], "positions_A": [[0.0, 0.0, 0.684], [1.94, 0.0, 2.053], [1.94, 1.94, 3.421], [0.0, 1.94, 4.79], [0.0, 0.0, 6.159], [1.94, 0.0, 7.527], [1.94, 1.94, 8.896], [0.0, 1.94, 10.264], [0.0, 3.879, 0.684], [1.94, 3.879, 2.053], [1.94, 5.819, 3.421], [0.0, 5.819, 4.79], [0.0, 3.879, 6.159], [1.94, 3.879, 7.527], [1.94, 5.819, 8.896], [0.0, 5.819, 10.264], [3.879, 0.0, 0.684], [5.819, 0.0, 2.053], [5.819, 1.94, 3.421], [3.879, 1.94, 4.79], [3.879, 0.0, 6.159], [5.819, 0.0, 7.527], [5.819, 1.94, 8.896], [3.879, 1.94, 10.264], [3.879, 3.879, 0.684], [5.819, 3.879, 2.053], [5.819, 5.819, 3.421], [3.879, 5.819, 4.79], [3.879, 3.879, 6.159], [5.819, 3.879, 7.527], [5.819, 5.819, 8.896], [3.879, 5.819, 10.264]]}, "structure_after_relaxing": {"cell_A": [[7.758, 0.0, 0.0], [0.0, 7.758, 0.0], [0.0, 0.0, 10.929]], "symbols": ["Si", "Si", "Si", "Si", "Si", "Si", "Si", "Si", "Si", "Si", "Ge", "Si", "Si", "Si", "Ge", "Si", "Si", "Si", "Si", "Si", "Si", "Si", "Si", "Ge", "Ge", "Si", "Si", "Si", "Ge", "Ge", "Ge", "Si"], "positions_A": [[0.001, 0.009, 0.693], [1.932, 0.023, 2.035], [1.933, 1.929, 3.409], [0.003, 1.932, 4.771], [-0.003, 0.007, 6.137], [1.932, 0.02, 7.483], [1.907, 1.932, 8.857], [-0.0, 1.931, 10.25], [-0.004, 3.869, 0.689], [1.913, 3.855, 2.059], [1.93, 5.829, 3.416], [-0.02, 5.827, 4.801], [0.021, 3.874, 6.118], [1.912, 3.859, 7.508], [1.932, 5.826, 8.881], [0.004, 5.826, 10.297], [3.878, -0.013, 0.712], [5.826, -0.0, 2.055], [5.826, 1.932, 3.415], [3.877, 1.913, 4.746], [3.882, 0.012, 6.141], [5.827, 0.025, 7.489], [5.85, 1.909, 8.879], [3.878, 1.909, 10.222], [3.883, 3.892, 0.709], [5.846, 3.878, 2.08], [5.83, 5.825, 3.422], [3.9, 5.846, 4.777], [3.858, 3.87, 6.122], [5.848, 3.856, 7.516], [5.825, 5.854, 8.905], [3.874, 5.845, 10.273]]}}, "second_layer": {"material": "Si0.96875Sn0.03125", "cell": "one special quasirandom structure of 32 atoms", "unstrained_a_by_Vegards_law_A": 5.466, "mean_strain_in_plane_percent": 0.37, "strain_along_growth_axis_percent": -0.32, "mean_tensile_stress_in_plane_GPa": 0.7, "mean_bond_lengths_A": {"Si–Si": 2.361, "Si–Sn": 2.521}, "band_gap_eV": {"HSE06": 0.998, "HSE06 with spin–orbit coupling": 0.982}, "HSE06_valleys_above_conduction_edge_eV": {"Δ": [0.08, 0.08, 0.0], "X": [0.19, 0.19, 0.11], "L": [1.03, 1.03, 1.03, 1.03], "Γ": [2.11]}, "splitting_of_top_two_valence_bands_from_its_parents_under_this_strain_eV": 0.035, "small_cells_own_highest_level_above_the_valence_edge_eV": -0.019, "structure_before_relaxing": {"cell_A": [[7.758, 0.0, 0.0], [0.0, 7.758, 0.0], [0.0, 0.0, 10.895]], "symbols": ["Si", "Si", "Si", "Si", "Si", "Si", "Si", "Si", "Si", "Si", "Si", "Si", "Si", "Si", "Si", "Si", "Si", "Si", "Si", "Si", "Si", "Si", "Si", "Si", "Si", "Si", "Si", "Si", "Si", "Sn", "Si", "Si"], "positions_A": [[0.0, 0.0, 0.681], [1.94, 0.0, 2.043], [1.94, 1.94, 3.405], [0.0, 1.94, 4.766], [0.0, 0.0, 6.128], [1.94, 0.0, 7.49], [1.94, 1.94, 8.852], [0.0, 1.94, 10.214], [0.0, 3.879, 0.681], [1.94, 3.879, 2.043], [1.94, 5.819, 3.405], [0.0, 5.819, 4.766], [0.0, 3.879, 6.128], [1.94, 3.879, 7.49], [1.94, 5.819, 8.852], [0.0, 5.819, 10.214], [3.879, 0.0, 0.681], [5.819, 0.0, 2.043], [5.819, 1.94, 3.405], [3.879, 1.94, 4.766], [3.879, 0.0, 6.128], [5.819, 0.0, 7.49], [5.819, 1.94, 8.852], [3.879, 1.94, 10.214], [3.879, 3.879, 0.681], [5.819, 3.879, 2.043], [5.819, 5.819, 3.405], [3.879, 5.819, 4.766], [3.879, 3.879, 6.128], [5.819, 3.879, 7.49], [5.819, 5.819, 8.852], [3.879, 5.819, 10.214]]}, "structure_after_relaxing": {"cell_A": [[7.758, 0.0, 0.0], [0.0, 7.758, 0.0], [0.0, 0.0, 10.897]], "symbols": ["Si", "Si", "Si", "Si", "Si", "Si", "Si", "Si", "Si", "Si", "Si", "Si", "Si", "Si", "Si", "Si", "Si", "Si", "Si", "Si", "Si", "Si", "Si", "Si", "Si", "Si", "Si", "Si", "Si", "Sn", "Si", "Si"], "positions_A": [[0.019, -0.0, 0.709], [1.94, -0.0, 2.043], [1.94, 1.92, 3.378], [0.019, 1.921, 4.74], [0.003, 0.0, 6.133], [1.94, 0.0, 7.492], [1.94, 1.937, 8.851], [0.019, 1.921, 10.244], [-0.0, 3.879, 0.682], [1.94, 3.879, 2.041], [1.94, 5.838, 3.378], [0.019, 5.838, 4.74], [0.115, 3.879, 6.03], [1.94, 3.879, 7.486], [1.94, 5.821, 8.851], [0.019, 5.838, 10.244], [3.86, -0.0, 0.709], [5.819, 0.0, 2.045], [5.819, 1.94, 3.405], [3.86, 1.921, 4.74], [3.877, 0.0, 6.133], [5.819, 0.0, 7.498], [5.819, 1.825, 8.953], [3.86, 1.921, 10.244], [3.88, 3.879, 0.682], [5.819, 3.879, 2.043], [5.819, 5.818, 3.405], [3.86, 5.838, 4.74], [3.765, 3.879, 6.03], [5.819, 3.879, 7.492], [5.819, 5.933, 8.953], [3.86, 5.838, 10.244]]}}, "superlattice_before_relaxing": {"cell_A": [[7.758, 0.0, 0.0], [0.0, 7.758, 0.0], [0.0, 0.0, 32.74]], "symbols": ["Si", "Si", "Si", "Si", "Si", "Si", "Si", "Si", "Si", "Si", "Ge", "Si", "Si", "Si", "Ge", "Si", "Si", "Si", "Si", "Si", "Si", "Si", "Si", "Ge", "Ge", "Si", "Si", "Si", "Ge", "Ge", "Ge", "Si", "Si", "Si", "Si", "Si", "Si", "Si", "Ge", "Si", "Si", "Si", "Si", "Si", "Ge", "Si", "Si", "Si", "Si", "Si", "Si", "Si", "Si", "Si", "Si", "Si", "Si", "Si", "Si", "Si", "Si", "Si", "Si", "Si", "Si", "Si", "Si", "Si", "Si", "Si", "Si", "Si", "Si", "Si", "Si", "Si", "Si", "Sn", "Si", "Si", "Si", "Si", "Si", "Si", "Si", "Si", "Si", "Si", "Si", "Si", "Si", "Si", "Si", "Si", "Si", "Si"], "positions_A": [[0.001, 0.009, 0.693], [1.932, 0.023, 2.035], [1.933, 1.929, 3.409], [0.003, 1.932, 4.771], [7.756, 0.007, 6.137], [1.932, 0.02, 7.483], [1.907, 1.932, 8.857], [7.758, 1.931, 10.25], [7.755, 3.869, 0.689], [1.913, 3.855, 2.059], [1.93, 5.829, 3.416], [7.739, 5.827, 4.801], [0.021, 3.874, 6.118], [1.912, 3.859, 7.508], [1.932, 5.826, 8.881], [0.004, 5.826, 10.297], [3.878, 7.745, 0.712], [5.826, 7.758, 2.055], [5.826, 1.932, 3.415], [3.877, 1.913, 4.746], [3.882, 0.012, 6.141], [5.827, 0.025, 7.489], [5.85, 1.909, 8.879], [3.878, 1.909, 10.222], [3.883, 3.892, 0.709], [5.846, 3.878, 2.08], [5.83, 5.825, 3.422], [3.9, 5.846, 4.777], [3.858, 3.87, 6.122], [5.848, 3.856, 7.516], [5.825, 5.854, 8.905], [3.874, 5.845, 10.273], [0.001, 0.009, 11.623], [1.932, 0.023, 12.964], [1.933, 1.929, 14.339], [0.003, 1.932, 15.7], [7.755, 3.869, 11.619], [1.913, 3.855, 12.989], [1.93, 5.829, 14.345], [7.739, 5.827, 15.731], [3.878, 7.745, 11.642], [5.826, 7.758, 12.984], [5.826, 1.932, 14.344], [3.877, 1.913, 15.675], [3.883, 3.892, 11.638], [5.846, 3.878, 13.009], [5.83, 5.825, 14.351], [3.9, 5.846, 15.706], [0.019, 0.0, 17.103], [1.94, 0.0, 18.437], [1.94, 1.92, 19.772], [0.019, 1.921, 21.134], [0.003, 0.0, 22.527], [1.94, 0.0, 23.886], [1.94, 1.937, 25.245], [0.019, 1.921, 26.638], [7.758, 3.879, 17.076], [1.94, 3.879, 18.435], [1.94, 5.838, 19.772], [0.019, 5.838, 21.134], [0.115, 3.879, 22.424], [1.94, 3.879, 23.88], [1.94, 5.821, 25.245], [0.019, 5.838, 26.638], [3.86, 0.0, 17.103], [5.819, 0.0, 18.439], [5.819, 1.94, 19.798], [3.86, 1.921, 21.134], [3.877, 0.0, 22.527], [5.819, 0.0, 23.892], [5.819, 1.825, 25.347], [3.86, 1.921, 26.638], [3.88, 3.879, 17.076], [5.819, 3.879, 18.437], [5.819, 5.818, 19.798], [3.86, 5.838, 21.134], [3.765, 3.879, 22.424], [5.819, 3.879, 23.886], [5.819, 5.933, 25.347], [3.86, 5.838, 26.638], [0.019, 0.0, 28.0], [1.94, 0.0, 29.334], [1.94, 1.92, 30.669], [0.019, 1.921, 32.031], [7.758, 3.879, 27.973], [1.94, 3.879, 29.332], [1.94, 5.838, 30.669], [0.019, 5.838, 32.031], [3.86, 0.0, 28.0], [5.819, 0.0, 29.337], [5.819, 1.94, 30.696], [3.86, 1.921, 32.031], [3.88, 3.879, 27.973], [5.819, 3.879, 29.334], [5.819, 5.818, 30.696], [3.86, 5.838, 32.031]]}, "superlattice_after_relaxing": {"cell_A": [[7.758, 0.0, 0.0], [0.0, 7.758, 0.0], [0.0, 0.0, 32.74]], "symbols": ["Si", "Si", "Si", "Si", "Si", "Si", "Si", "Si", "Si", "Si", "Ge", "Si", "Si", "Si", "Ge", "Si", "Si", "Si", "Si", "Si", "Si", "Si", "Si", "Ge", "Ge", "Si", "Si", "Si", "Ge", "Ge", "Ge", "Si", "Si", "Si", "Si", "Si", "Si", "Si", "Ge", "Si", "Si", "Si", "Si", "Si", "Ge", "Si", "Si", "Si", "Si", "Si", "Si", "Si", "Si", "Si", "Si", "Si", "Si", "Si", "Si", "Si", "Si", "Si", "Si", "Si", "Si", "Si", "Si", "Si", "Si", "Si", "Si", "Si", "Si", "Si", "Si", "Si", "Si", "Sn", "Si", "Si", "Si", "Si", "Si", "Si", "Si", "Si", "Si", "Si", "Si", "Si", "Si", "Si", "Si", "Si", "Si", "Si"], "positions_A": [[-0.009, 0.003, 0.659], [1.935, 0.024, 1.994], [1.933, 1.925, 3.385], [0.005, 1.93, 4.756], [7.757, 0.007, 6.127], [1.931, 0.02, 7.477], [1.906, 1.93, 8.854], [7.761, 1.927, 10.254], [7.748, 3.877, 0.686], [1.917, 3.857, 2.04], [1.935, 5.835, 3.393], [7.741, 5.829, 4.783], [0.023, 3.874, 6.105], [1.911, 3.859, 7.503], [1.931, 5.827, 8.88], [0.006, 5.829, 10.305], [3.889, 7.762, 0.666], [5.825, 7.758, 2.033], [5.827, 1.93, 3.4], [3.875, 1.909, 4.73], [3.882, 0.013, 6.134], [5.828, 0.026, 7.482], [5.852, 1.906, 8.88], [3.876, 1.907, 10.223], [3.89, 3.876, 0.682], [5.842, 3.881, 2.073], [5.825, 5.829, 3.41], [3.899, 5.85, 4.767], [3.856, 3.868, 6.111], [5.85, 3.855, 7.511], [5.826, 5.856, 8.906], [3.872, 5.847, 10.277], [0.004, 0.011, 11.642], [1.936, 0.025, 12.995], [1.935, 1.939, 14.369], [-0.008, 1.939, 15.719], [7.757, 3.867, 11.62], [1.91, 3.852, 12.997], [1.93, 5.817, 14.368], [7.726, 5.818, 15.745], [3.875, 7.746, 11.653], [5.822, 7.76, 12.998], [5.823, 1.941, 14.354], [3.887, 1.946, 15.71], [3.88, 3.891, 11.642], [5.848, 3.876, 13.007], [5.828, 5.816, 14.353], [3.911, 5.811, 15.726], [-0.018, 0.005, 17.072], [1.943, -0.0, 18.376], [1.941, 1.907, 19.749], [0.026, 1.916, 21.128], [0.004, -0.001, 22.527], [1.939, -0.001, 23.888], [1.94, 1.937, 25.247], [0.024, 1.918, 26.646], [7.75, 3.873, 17.086], [1.941, 3.879, 18.431], [1.941, 5.85, 19.749], [0.024, 5.843, 21.125], [0.119, 3.88, 22.418], [1.94, 3.88, 23.88], [1.94, 5.822, 25.247], [0.024, 5.84, 26.645], [3.897, 0.003, 17.057], [5.815, 0.006, 18.445], [5.817, 1.938, 19.809], [3.853, 1.916, 21.131], [3.875, -0.001, 22.529], [5.819, -0.0, 23.895], [5.818, 1.823, 25.356], [3.855, 1.916, 26.648], [3.887, 3.876, 17.082], [5.817, 3.873, 18.45], [5.817, 5.82, 19.799], [3.855, 5.842, 21.127], [3.76, 3.88, 22.419], [5.818, 3.879, 23.886], [5.818, 5.936, 25.356], [3.854, 5.842, 26.648], [0.033, -0.0, 28.015], [1.934, 0.0, 29.394], [1.936, 1.95, 30.715], [-0.012, 1.948, 32.056], [7.761, 3.88, 27.977], [1.94, 3.879, 29.341], [1.936, 5.809, 30.715], [-0.006, 5.811, 32.063], [3.846, -0.0, 28.025], [5.824, -0.002, 29.332], [5.823, 1.94, 30.68], [3.892, 1.922, 32.036], [3.876, 3.88, 27.977], [5.818, 3.882, 29.33], [5.823, 5.819, 30.69], [3.886, 5.837, 32.043]]}, "run_times": ["r²SCAN+rVV10 relaxation of a strained layer in VASP, 2 runs (32 atoms): 845 to 871 s each on 16 vCPUs (Intel Xeon).", "r²SCAN and HSE06 levels of a strained layer in VASP, 2 runs (32 atoms): 364 to 1,171 s each on 16 vCPUs (AMD EPYC, Intel Xeon).", "r²SCAN levels of a strained layer, without and with spin–orbit coupling, in VASP, 2 runs (32 atoms): 215 to 585 s each on 16 vCPUs (AMD EPYC, Intel Xeon).", "r²SCAN relaxation of the superlattice in VASP (96 atoms): 430 s on 60 vCPUs (AMD EPYC)."]}